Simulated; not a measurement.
{"formula": "Co2MnS4", "space_group": "Imma", "property": "relaxed structure and formation energy", "method": {"name": "r²SCAN", "program": "dft", "known_error": "On magnetic metals in our tests, it missed measured formation enthalpies by 0.08 eV per atom and volumes by 2% on average. Its competing phases and elements may have used any of our builds. Put on one zero, their energies agreed within 0.13 meV per atom in nine of ten, but about one magnetic run in fifty ended in another state."}, "notes": ["A learned potential took the relaxation's first steps, and DFT finished it. No distortion of lower symmetry was looked for, except any that an order of spins or orbitals brings, so the crystal may be unstable against one.", "The hull is built from a list of measured and predicted phases of these elements, in the same method. Most of those were relaxed by a learned potential and then loosely by DFT, which in a few left the potential's cell as it was.", "In our tests the cohesive energies of 22 transition metals missed by 0.4 eV per atom on average, and a compound carries its elements' errors in proportion.", "The states at the Fermi level are averaged over about 0.1 eV.", "A label such as Co1 counts that element's sites, in the structure's order.", "Without a U, r²SCAN can turn an insulating sulfide or selenide with moments into a metal, as r²SCAN did GaV₄S₈ in our tests, though most such metals had no gap in HSE06 either.", "r²SCAN can give a metal moments that are too large, or that the real one lacks, and can choose the wrong order."], "structure": {"cell": {"a": 6.788, "b": 6.835, "c": 9.631}, "sites": [["Co", "4a", 0, 0, 0], ["Co", "4e", 0, 0.25, 0.6269], ["Mn", "4c", 0.25, 0.25, 0.25], ["S", "8h", 0, 0.0087, 0.2367], ["S", "8i", 0.2253, 0.25, 0.0033]], "relaxed_in": "r²SCAN", "before_relaxation": {"source": "a calculated one from the Alexandria database", "space_group": "Imma", "cell": {"a": 6.629, "b": 6.758, "c": 9.441}, "sites": [["Co", "4a", 0, 0, 0], ["Co", "4e", 0, 0.25, 0.6251], ["Mn", "4c", 0.25, 0.25, 0.25], ["S", "8h", 0, 0.0062, 0.2419], ["S", "8i", 0.2323, 0.25, 0.002]]}}, "values": {"formation_energy_eV_per_atom": -0.654, "energy_above_hull_meV_per_atom": 35, "cohesive_energy_eV_per_atom": 4.15, "band_gap_eV": 0.0, "states_at_fermi_level_per_eV_per_atom": 0.27, "unenhanced_sommerfeld_coefficient_mJ_per_K2_per_mol_of_atoms": 0.65, "density_g_per_cm3": 4.47, "volume_Å3_per_atom": 15.96, "magnetic_order": "ferrimagnetic", "kind_of_order_is_decided_in_this_method": true, "net_moment_μB_per_formula_unit": 1.0, "dimensions_of_bonding": 3, "is_polar": false, "nearest_neighbours_Å": {"Co–S": 2.2, "Mn–S": 2.37}, "neighbours": {"Co1": "6 S (2 at 2.28 and 4 at 2.29 Å) [CoS₆ octahedron, angles 84 to 96°]", "Co2": "4 S (2 at 2.20 and 2 at 2.25 Å) [CoS₄ tetrahedron]", "Mn": "6 S (4 at 2.37 and 2 at 2.38 Å) [MnS₆ octahedron, angles 84 to 96°]", "S1": "2 Co at 2.20 and 2.28 Å and 2 Mn at 2.37 Å", "S2": "3 Co (1 at 2.25 and 2 at 2.29 Å) and 1 Mn at 2.38 Å"}, "shortest_distances_of_other_pairs_Å": {"Mn–Mn": 3.39, "Co–Mn": 3.41, "Co–Co": 3.42}, "lowest_mixture_of_other_formulas": [{"formula": "Co3S4", "space_group": "Fd-3m", "share_of_atoms": 0.5, "formation_energy_eV_per_atom": -0.541, "structure_is_from": "the Materials Project"}, {"formula": "MnS", "space_group": "F-43m", "share_of_atoms": 0.286, "formation_energy_eV_per_atom": -1.12, "structure_is_from": "the Materials Project"}, {"formula": "CoS2", "space_group": "Pa-3", "share_of_atoms": 0.214, "formation_energy_eV_per_atom": -0.46, "structure_is_from": "the Materials Project"}], "energy_above_that_mixture_meV_per_atom": 35}, "notes_on_the_results": {"notes": ["Through its 6 S, Co1 shares edges with 2 Co and 4 Mn, and corners with 6 Co (Co–S–Co 123 to 125°). Through its 4 S, Co2 shares corners with 6 Co (Co–S–Co 123 to 125°) and 6 Mn. Through its 6 S, Mn shares edges with 4 Co and 2 Mn, and corners with 6 Co.", "The formation energy is relative to ferromagnetic fcc Co (lower in r²SCAN than its usual form), antiferromagnetic δ-Mn (lower in r²SCAN than its usual form) and orthorhombic S₈.", "Another structure of this formula, one built by analogy with a form of NiCo₂S₄, in space group Fd-3m, lies 23 meV per atom below the crystal. That structure has a formation energy of −0.677 eV per atom and 16.2 Å³ per atom, and is listed with 14 atoms in its primitive cell. On its own mesh of k-points, that structure's gap is 1.0 eV in r²SCAN (a full calculation may find another magnetic order, and a gap that differs by about 1 eV).", "The MnS in the mixture lies 45 meV per atom below its usual form, which is in space group Fm-3m (COD 9008675).", "It has no gap, as the valence and conduction bands overlap, by at least 0.54 eV."]}, "run_times": {"relaxation_and_ground_state": ["The learned potential PET-OMat, first guess at the structure, which DFT may not use (14 atoms): 10 s on 4 vCPUs (AMD EPYC).", "r²SCAN single point (14 atoms, 48 k-points, spin-polarised): 14 s on 4 vCPUs (AMD EPYC).", "r²SCAN single point, 22 runs (spin-polarised): from 8 s (14 atoms, 192 k-points, light settings) to 61 s (28 atoms, 96 k-points, light settings) on 16 vCPUs (AMD EPYC), summing to 7.3 min.", "r²SCAN relaxation, 6 runs (spin-polarised): from 15 s (14 atoms, 192 k-points, 4 steps) to 41 s (28 atoms, 96 k-points, 6 steps) on 16 vCPUs (AMD EPYC), summing to 2.6 min.", "r²SCAN single point with band energies, 5 runs (14 atoms, 400 k-points, spin-polarised): from 14 s (bands at 11 k-points) to 35 s (bands at 176 k-points) on 16 vCPUs (AMD EPYC), summing to 1.7 min.", "Together these used 3.1 vCPU-hours."]}}